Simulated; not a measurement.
{"subject": "A step of wet etching: the Ga–P bond of GaCl₂(H₂O)–PH₂, attacked in water by H₂O₂, as an oxidant, with 3 further water molecules", "context": "The cluster is a free molecule that stands for one site of GaP, with no lattice to hold it. A metal starts with at most four neighbours here, fewer than it has in many solids, and so may react far more easily than its film. Its levels include its uptake of water, which is taken to be fast, so they aren't like for like with a nonmetal's. It can take up only the case's own few waters, which it shares with any second metal, so it may still have too few. The etchant is met in peroxide baths. Clusters and etchants are crossed systematically, so this needn't be a workable etch, and one step's rate isn't a film's etch rate.", "cluster_smiles": "[OH2]->[Ga:1]([Cl])([Cl])[PH2:2]", "etchant_smiles": "[OH:3][OH:4]", "numbered_atoms": "1 is the centre, 2 leaves it, and 3 or an atom like it attacks, and parts from 4. Protons on N, O, S and halogens are free to move, so the names are of the starting forms.", "total_charge": 0, "method": {"search": "A learned potential (OrbMol-v2), with a correction for the solvent that we fitted to DFT, searched at random for the complexes, intermediates and saddles, with protons passing directly or by way of the other molecules. It kept only paths on which the named etchant breaks the named bond, though a water may bind the centre too, and which leave the cluster's other bonds whole. So an attack by another of the molecules, on another bond or on a capping group may be faster. Most of that search ran on a quicker network that we taught to copy the potential, which then refined the lowest. A second search tried more of the waters on each metal, and other ways of sharing them and their protons, at the minima and saddles of the likelier paths, and a third did so again at those that then seemed to decide the barrier. DFT converged those that seemed clearly lower, and ωB97M-V chose among them. B3LYP-D4 binds each of a metal's ligands about 10 kJ/mol more weakly than ωB97M-V. That, and its liking for H₃O⁺, were then allowed for in choosing those forms, the paths and the side wells. A further search sought only a 1,2-shift, in which the oxidant's O binds one end of the bond, and the other end moves on to it as the oxidant splits. All structures are closed shells, so no path by way of radicals, or of the solid's own electrons and holes, was searched.", "structures_and_vibrations": "B3LYP-D4 in PySCF, in a C-PCM continuum of water with SMD's radii (but at least 2 Å for metals), then converged the lowest candidates, followed each saddle downhill to both its ends by relaxations in short steps, and gave the vibrations, by differences of its forces. Its basis is def2-SVP on H to F, and def2-TZVP on heavier atoms without the main groups' f functions, with diffuse functions on N, chalcogens and halogens. Every structure, vibration and energy here is from DFT or beyond. ", "energies": "Final energies are single points by PySCF, in the def2-TZVPD basis with density fitting, in SMD's continuum of water at 25 °C, with SMD18's radii for Br and I and at least 2 Å for each metal. Elements past Kr have def2's scalar-relativistic core potentials, and there is no other relativity, no spin–orbit coupling and no counterpoise correction. The second continuum is C-PCM, with 1.2 times the van der Waals radii (1.32 Å for H, and at least 2.4 Å for metals) and no surface tensions. The values in a vacuum are on the same structures. There most ions with two or more negative charges don't bind their last electrons, which only the basis holds in. CCSD(T) is a composite estimate of its basis limit in a vacuum, with ωB97M-V's solvation energy added: Hartree–Fock in quadruple zeta, MP2's correlation extrapolated from triple and quadruple zeta (both by PySCF), and Psi4's DLPNO-CCSD(T) less its local MP2 in triple zeta, with its normal cut-offs, but for a tight one on pairs and looser ones on triples. The bases are jun-cc-pV(n+d)Z for H, B to F and Al to Cl, cc-pwCVnZ for the d block, and aug-cc-pwCVnZ less its highest diffuse shell for the heavier p block, with core potentials from Cu on. The d block's outer cores and the heavier p block's d shells are correlated, and other cores are frozen. On 14 small reactions of ours, the local approximation was 0.014 eV (0.6% of their mean size) from canonical CCSD(T) on average, and at most 0.04 eV (3%), and bound every complex a little too weakly.", "charges_and_bond_orders": "Charges, Wiberg's bond orders (both in intrinsic atomic orbitals) and frontier levels are ωB97M-V's in SMD. Atoms are numbered by their lines in that point's own structure, and angles are in degrees.", "free_energies": "A free energy adds to each method's energy the zero-point and thermal terms of a rigid rotor and harmonic oscillator, with Grimme's free-rotor entropy for soft modes, at 1 mol/L. Each state is the lowest arrangement that was found for it, with no symmetry number or entropy of conformers, so values are for one bond. Changes of conformer and of hydrogen bonds, the moves of protons away from an intermediate's centre or within the reactants' and products' complexes, and a metal's uptake of water are all taken to be fast.", "barriers_and_rates": "The barrier is the largest rise in free energy along the path, from the separate reactants, their complex, or any intermediate that is reached before that rise's top. B3LYP-D4, with estimated thermal terms, judges which minima off the path are so reached. But where such a minimum seemed deep enough to raise the barrier, and its way in lay within about 30 kJ/mol of that top, ωB97M-V at 25 °C settles it for all methods. Every method's barrier is along the path that is lowest by ωB97M-V, which needn't be its own lowest. Rates are Eyring's, with no tunnelling or recrossing. The continuum is that of pure water at 25 °C at every temperature, which is a rough stand-in for a hot or concentrated bath, and its own entropy is counted in the energy. Bringing molecules together costs a gas's entropy here, so a barrier from the separate reactants probably grows too fast with temperature, by roughly 15 kJ/mol in 100 K, and these rates give no reliable activation energy."}, "known_errors": "These calculations missed their check against measurements, in every method. On 31 measured rates of molecules in water, ωB97M-V's barriers are 13 kJ/mol (17%) off on average, which is over a hundredfold in rate. It orders 49 of 53 clearly different pairs of molecules' rates rightly, but its differences are about as far off as the measured ones are large. Against 19 etch rates of Si, Ge and their compounds, each taken as one site's barrier, it's 27 kJ/mol (30%) off, and orders only 16 of 21 clear pairs rightly, so it doesn't predict selectivities. Its 22 activation energies are 30 kJ/mol (51%) too low on average. No molecule tested an oxidation, fluoride's attack on Si, or any bond of Si or Ge but Si–O, and nothing tested HfO₂, ZrO₂, a low-k film or any III–V compound but AlN. For metals, ωB97M-V's barriers are 15 kJ/mol (29%) too low on average for eight exchanges on dissolved Al and Ga. Against nine etch rates of metals' oxides they are 44 (54%) too low, and order only 8 of 14 clear pairs rightly. In our oxidations by peroxides, ωB97M-V is on average 14 kJ/mol (about 12% of the barrier) above CCSD(T) at 100 highest saddles whose O–O is over 1.7 Å, by up to 49, but on average level with it at 292 shorter ones. So a barrier with a long O–O is probably too high, and its choice between two mechanisms with unlike O–O lengths is unreliable. The products' complex is the lowest oxidised form that was found, which may lie further steps beyond the last saddle. In our own tests, three new searches in place of the one, with an earlier and less thorough way of following them up, moved 102 barriers by 4 kJ/mol (6%) on average, 13 of them by over 10, and by at most 26. Converging and vibrating the structures again in a triple-zeta basis on every atom moved 21 smaller cases' barriers by 1.2 kJ/mol (1.4%) on average, and by at most 4. The forces leave out the grid's response. Adding it, on a finer grid, moved 34 structures' free energies by 0.3 kJ/mol on average (0.4% of a typical barrier), and by at most 3.", "separate_reactants": {"about": "The zero of every level is the cluster alone at 1 mol/L, and the etchant together with its waters at 1 mol/L, each in the continuum. Its metal has taken up no more water there, so the other levels include any that it then binds.", "cluster": {"centre": "Ga2", "centre's_charge": 0.8, "centre's_neighbours": [{"atoms": "Ga2–P3", "group": "PH₂, which leaves", "length_ang": 2.327, "bond_order": 0.96, "charge": -0.18}, {"atoms": "Ga2–O1", "group": "OH₂", "length_ang": 2.049, "bond_order": 0.36, "charge": -0.67, "hydrogen_bonds_accepted": 0, "angle_from_the_leaving_atom": 113}, {"atoms": "Ga2–Cl4", "group": "Cl", "length_ang": 2.227, "bond_order": 0.82, "charge": -0.43, "hydrogen_bonds_accepted": 0, "angle_from_the_leaving_atom": 118}, {"atoms": "Ga2–Cl5", "group": "Cl", "length_ang": 2.227, "bond_order": 0.81, "charge": -0.44, "hydrogen_bonds_accepted": 0, "angle_from_the_leaving_atom": 118}], "highest_filled_eV": -9.37, "lowest_empty_eV": 0.41}, "etchant_with_its_waters": {"molecules": "H₂O₂ + 3 H₂O", "highest_filled_eV": -10.452}}, "mechanism": "oxidation in several steps", "lowest_path_found": [{"point": "the reactants' complex", "molecules": "GaH₄POCl₂ + H₂O₂ + 3 H₂O", "free_energy_at_25_C_kJ_per_mol": {"ωB97M-V": 9.1, "PBE0-D3(BJ)": 0.8, "r²SCAN-D4": 0.3, "LC-ωPBE-D3(BJ)": 7.7, "ωB97M-V in C-PCM": 5.6}, "energy_without_thermal_terms_by_ωB97M-V_kJ_per_mol": -51.0, "centre": "Ga2", "centre's_charge": 0.79, "centre's_neighbours": [{"atoms": "Ga2–P5", "group": "PH₂, which leaves", "length_ang": 2.327, "bond_order": 0.97, "charge": -0.18}, {"atoms": "Ga2–O1", "group": "OH₂", "length_ang": 1.959, "bond_order": 0.46, "charge": -0.71, "hydrogen_bonds_accepted": 0, "angle_from_the_leaving_atom": 109}, {"atoms": "Ga2–Cl3", "group": "Cl", "length_ang": 2.227, "bond_order": 0.82, "charge": -0.43, "hydrogen_bonds_accepted": 0, "angle_from_the_leaving_atom": 119}, {"atoms": "Ga2–Cl4", "group": "Cl", "length_ang": 2.289, "bond_order": 0.7, "charge": -0.43, "hydrogen_bonds_accepted": 2, "angle_from_the_leaving_atom": 117}]}, {"point": "saddle 1", "what": "Between the two ends of its descents, H21 moves from O10 to P5.", "unstable_mode_per_cm": "1032i", "that_mode_mostly_changes": ["O10–H21", "P5–H21"], "free_energy_at_25_C_kJ_per_mol": {"ωB97M-V": 67.7, "PBE0-D3(BJ)": 46.1, "r²SCAN-D4": 41.6, "LC-ωPBE-D3(BJ)": 50.6, "ωB97M-V in C-PCM": 60.0}, "energy_without_thermal_terms_by_ωB97M-V_kJ_per_mol": 15.9, "centre": "Ga2", "centre's_charge": 0.85, "centre's_neighbours": [{"atoms": "Ga2–P5", "group": "PH₃, which leaves", "length_ang": 2.356, "bond_order": 0.8, "charge": 0.07}, {"atoms": "Ga2–O1", "group": "OH", "length_ang": 1.856, "bond_order": 0.64, "charge": -0.87, "hydrogen_bonds_accepted": 1, "angle_from_the_leaving_atom": 108}, {"atoms": "Ga2–Cl3", "group": "Cl", "length_ang": 2.258, "bond_order": 0.74, "charge": -0.44, "hydrogen_bonds_accepted": 1, "angle_from_the_leaving_atom": 108}, {"atoms": "Ga2–Cl4", "group": "Cl", "length_ang": 2.23, "bond_order": 0.81, "charge": -0.43, "hydrogen_bonds_accepted": 0, "angle_from_the_leaving_atom": 114}], "other_changing_bonds": [{"atoms": "P5–H21", "length_ang": 1.621, "bond_order": 0.62}, {"atoms": "O10–H21", "length_ang": 1.338, "bond_order": 0.31}]}, {"point": "intermediate 1", "what": "an intermediate with the bond whole, and no new group other than water on the metal", "molecules": "GaH₆PO₂Cl₂ + H₂O₂ + 2 H₂O", "free_energy_at_25_C_kJ_per_mol": {"ωB97M-V": 19.0, "PBE0-D3(BJ)": 18.6, "r²SCAN-D4": 8.1, "LC-ωPBE-D3(BJ)": 11.8, "ωB97M-V in C-PCM": 9.1}, "energy_without_thermal_terms_by_ωB97M-V_kJ_per_mol": -38.1, "centre": "Ga2", "centre's_charge": 0.91, "centre's_neighbours": [{"atoms": "Ga2–P5", "group": "PH₃, which leaves", "length_ang": 2.631, "bond_order": 0.48, "charge": 0.24}, {"atoms": "Ga2–O1", "group": "OH₂", "length_ang": 2.046, "bond_order": 0.37, "charge": -0.71, "hydrogen_bonds_accepted": 0, "angle_from_the_leaving_atom": 178}, {"atoms": "Ga2–Cl3", "group": "Cl", "length_ang": 2.246, "bond_order": 0.77, "charge": -0.45, "hydrogen_bonds_accepted": 0, "angle_from_the_leaving_atom": 87}, {"atoms": "Ga2–Cl4", "group": "Cl", "length_ang": 2.245, "bond_order": 0.77, "charge": -0.45, "hydrogen_bonds_accepted": 0, "angle_from_the_leaving_atom": 88}, {"atoms": "Ga2–O10", "group": "OH", "length_ang": 1.877, "bond_order": 0.58, "charge": -0.83, "hydrogen_bonds_accepted": 2, "angle_from_the_leaving_atom": 92}]}, {"point": "saddle 2", "what": "Between the two ends of its descents, Ga2–O6 forms, H11 moves from O10 to O1, H19 moves from O6 to O8 and H21 moves from O8 to O10.", "unstable_mode_per_cm": "618i", "that_mode_mostly_changes": ["O10–H21", "O8–H21"], "free_energy_at_25_C_kJ_per_mol": {"ωB97M-V": 66.2, "PBE0-D3(BJ)": 60.6, "r²SCAN-D4": 40.3, "LC-ωPBE-D3(BJ)": 55.1, "ωB97M-V in C-PCM": 67.1}, "energy_without_thermal_terms_by_ωB97M-V_kJ_per_mol": 22.0, "centre": "Ga2", "centre's_charge": 0.87, "centre's_neighbours": [{"atoms": "Ga2–P5", "group": "PH₃, which leaves", "length_ang": 2.489, "bond_order": 0.6, "charge": 0.3}, {"atoms": "Ga2–O1", "group": "OH", "length_ang": 1.889, "bond_order": 0.59, "charge": -0.86, "hydrogen_bonds_accepted": 1, "angle_from_the_leaving_atom": 127}, {"atoms": "Ga2–Cl3", "group": "Cl", "length_ang": 2.254, "bond_order": 0.78, "charge": -0.45, "hydrogen_bonds_accepted": 0, "angle_from_the_leaving_atom": 117}, {"atoms": "Ga2–Cl4", "group": "Cl", "length_ang": 2.354, "bond_order": 0.64, "charge": -0.53, "hydrogen_bonds_accepted": 0, "angle_from_the_leaving_atom": 84}, {"atoms": "Ga2–O6", "group": "O(O)", "length_ang": 2.044, "bond_order": 0.39, "charge": -0.49, "hydrogen_bonds_accepted": 2, "angle_from_the_leaving_atom": 81}], "other_changing_bonds": [{"atoms": "O1–H11", "length_ang": 1.538, "bond_order": 0.18}, {"atoms": "O6–H19", "length_ang": 1.537, "bond_order": 0.18}, {"atoms": "O8–H19", "length_ang": 1.031, "bond_order": 0.65}, {"atoms": "O8–H21", "length_ang": 1.19, "bond_order": 0.44}, {"atoms": "O10–H11", "length_ang": 1.032, "bond_order": 0.65}, {"atoms": "O10–H21", "length_ang": 1.232, "bond_order": 0.4}]}, {"point": "intermediate 2", "what": "an intermediate with the bond whole, and a new group other than water on the metal", "molecules": "GaH₆PO₃Cl₂ + 3 H₂O", "free_energy_at_25_C_kJ_per_mol": {"ωB97M-V": 19.2, "PBE0-D3(BJ)": 20.6, "r²SCAN-D4": 6.0, "LC-ωPBE-D3(BJ)": 12.2, "ωB97M-V in C-PCM": 6.4}, "energy_without_thermal_terms_by_ωB97M-V_kJ_per_mol": -31.4, "centre": "Ga2", "centre's_charge": 0.88, "centre's_neighbours": [{"atoms": "Ga2–P5", "group": "PH₃, which leaves", "length_ang": 2.54, "bond_order": 0.55, "charge": 0.29}, {"atoms": "Ga2–O1", "group": "OH₂", "length_ang": 2.033, "bond_order": 0.38, "charge": -0.72, "hydrogen_bonds_accepted": 0, "angle_from_the_leaving_atom": 175}, {"atoms": "Ga2–Cl3", "group": "Cl", "length_ang": 2.257, "bond_order": 0.75, "charge": -0.46, "hydrogen_bonds_accepted": 0, "angle_from_the_leaving_atom": 90}, {"atoms": "Ga2–Cl4", "group": "Cl", "length_ang": 2.254, "bond_order": 0.76, "charge": -0.46, "hydrogen_bonds_accepted": 0, "angle_from_the_leaving_atom": 91}, {"atoms": "Ga2–O6", "group": "O(O)", "length_ang": 1.921, "bond_order": 0.54, "charge": -0.52, "hydrogen_bonds_accepted": 1, "angle_from_the_leaving_atom": 90}]}, {"point": "saddle 3", "what": "Between the two ends of its descents, P5–O7 forms, Ga2–P5 breaks, O6–O7 breaks and H12 moves from O1 to O6.", "unstable_mode_per_cm": "555i", "that_mode_mostly_changes": ["O6–O7", "P5–O7"], "free_energy_at_25_C_kJ_per_mol": {"ωB97M-V": 101.2, "PBE0-D3(BJ)": 81.9, "r²SCAN-D4": 36.6, "LC-ωPBE-D3(BJ)": 115.2, "ωB97M-V in C-PCM": 88.9}, "energy_without_thermal_terms_by_ωB97M-V_kJ_per_mol": 51.2, "centre": "Ga2", "centre's_charge": 0.98, "centre's_neighbours": [{"atoms": "Ga2–P5", "group": "PH₃(O), which leaves", "length_ang": 2.896, "bond_order": 0.21, "charge": 0.38}, {"atoms": "Ga2–O1", "group": "OH₂", "length_ang": 1.945, "bond_order": 0.46, "charge": -0.73, "hydrogen_bonds_accepted": 0, "angle_from_the_leaving_atom": 143}, {"atoms": "Ga2–Cl3", "group": "Cl", "length_ang": 2.205, "bond_order": 0.84, "charge": -0.41, "hydrogen_bonds_accepted": 0, "angle_from_the_leaving_atom": 94}, {"atoms": "Ga2–Cl4", "group": "Cl", "length_ang": 2.202, "bond_order": 0.84, "charge": -0.41, "hydrogen_bonds_accepted": 0, "angle_from_the_leaving_atom": 94}, {"atoms": "Ga2–O7", "group": "O(O)(P)", "length_ang": 1.901, "bond_order": 0.53, "charge": -0.56, "hydrogen_bonds_accepted": 1, "angle_from_the_leaving_atom": 49}], "other_changing_bonds": [{"atoms": "P5–O7", "length_ang": 2.18, "bond_order": 0.35}, {"atoms": "O6–O7", "length_ang": 1.75, "bond_order": 0.68}]}, {"point": "the products' complex", "molecules": "GaH₄PO₂Cl₂ + 4 H₂O", "free_energy_at_25_C_kJ_per_mol": {"ωB97M-V": -340.1, "PBE0-D3(BJ)": -333.5, "r²SCAN-D4": -342.3, "LC-ωPBE-D3(BJ)": -343.7, "ωB97M-V in C-PCM": -341.8}, "energy_without_thermal_terms_by_ωB97M-V_kJ_per_mol": -400.4, "centre": "Ga2", "centre's_charge": 1.05, "centre's_neighbours": [{"atoms": "Ga2–P5", "group": "PH₂(O), which leaves", "length_ang": 3.155, "bond_order": 0.04, "charge": 0.54}, {"atoms": "Ga2–O1", "group": "OH₂", "length_ang": 1.907, "bond_order": 0.5, "charge": -0.72, "hydrogen_bonds_accepted": 0}, {"atoms": "Ga2–Cl3", "group": "Cl", "length_ang": 2.196, "bond_order": 0.86, "charge": -0.41, "hydrogen_bonds_accepted": 0}, {"atoms": "Ga2–Cl4", "group": "Cl", "length_ang": 2.197, "bond_order": 0.85, "charge": -0.41, "hydrogen_bonds_accepted": 0}, {"atoms": "Ga2–O6", "group": "O(P)", "length_ang": 1.864, "bond_order": 0.57, "charge": -0.91, "hydrogen_bonds_accepted": 2}], "imaginary_modes_counted_as_real_per_cm": ["11i"]}], "barrier": {"at_25_C_kJ_per_mol": {"ωB97M-V": 101.2, "PBE0-D3(BJ)": 81.9, "r²SCAN-D4": 41.6, "LC-ωPBE-D3(BJ)": 115.2, "ωB97M-V in C-PCM": 88.9}, "range_over_the_methods_kJ_per_mol": 73.6, "that_range_as_percent_of_ωB97M-V's_barrier": 73, "by_ωB97M-V_it_runs": "from the separate reactants to saddle 3", "its_parts_by_ωB97M-V_kJ_per_mol": {"energy_in_a_vacuum": -54.1, "the_continuum": 105.3, "zero_point_energy": -5.5, "thermal_enthalpy": -1.3, "minus_T_times_entropy": 56.9}, "the_same_rise_by_the_structures'_B3LYP-D4_kJ_per_mol": 67.9}, "rates": [{"celsius": 25, "barrier_by_ωB97M-V_kJ_per_mol": 101.2, "log10_of_the_rate_per_second_with_1_mol_per_L_of_etchant": {"ωB97M-V": -4.9, "PBE0-D3(BJ)": -1.5, "r²SCAN-D4": 5.5, "LC-ωPBE-D3(BJ)": -7.4, "ωB97M-V in C-PCM": -2.8}}, {"celsius": 80, "barrier_by_ωB97M-V_kJ_per_mol": 112.4, "log10_of_the_rate_per_second_with_1_mol_per_L_of_etchant": {"ωB97M-V": -3.8, "PBE0-D3(BJ)": -0.9, "r²SCAN-D4": 5.0, "LC-ωPBE-D3(BJ)": -5.8, "ωB97M-V in C-PCM": -1.9}}], "net_reaction": {"about": "That bond's reaction with the neutral reagent, between separate molecules in the continuum with no explicit water, each at 1 mol/L but for water, which is pure. The path's own products may differ from these, as by taking up water. Against eight measured equilibria, ωB97M-V's net reactions are 28 kJ/mol (109%) too favourable for the four in which HF replaces a borate's OH, and 6 (47%) off on average for the rest.", "smiles": "OO + [OH2]->[Ga]([PH2])([Cl])[Cl] >> O + [OH2]->[Ga]([Cl])([Cl])[O]P", "free_energy_at_25_C_kJ_per_mol": {"ωB97M-V": -326.3, "PBE0-D3(BJ)": -310.6, "r²SCAN-D4": -318.0, "LC-ωPBE-D3(BJ)": -326.7, "CCSD(T)": -333.8, "ωB97M-V in C-PCM": -324.9}, "energy_without_thermal_terms_by_ωB97M-V_kJ_per_mol": -340.9}, "other_saddles_or_held_points": {"about": "These are the structures' own B3LYP-D4 energies, with no thermal terms, above the reactants' complex. None is on the paths above.", "list": [{"between": ["an intermediate with the bond whole, and no new group other than water on the metal, after the oxidant has split", "an intermediate with the bond whole, and no new group other than water on the metal, after the oxidant has split"], "is_a_saddle": true, "energy_kJ_per_mol": -326.1, "changing_bonds_ang": ["O–H 1.15", "O–H 1.27"]}, {"between": ["an intermediate with the bond whole, after the oxidant has split", "an intermediate with the bond whole, after the oxidant has split"], "is_a_saddle": true, "energy_kJ_per_mol": -319.1, "changing_bonds_ang": ["O–H 1.17", "O–H 1.63", "O–H 1.25"]}, {"between": ["an intermediate with the bond whole, and no new group other than water on the metal, after the oxidant has split", "an intermediate with the bond whole, after the oxidant has split"], "is_a_saddle": true, "energy_kJ_per_mol": -318.6, "changing_bonds_ang": ["Ga–O 2.65"]}, {"between": ["an intermediate with the bond whole, and no new group other than water on the metal, after the oxidant has split", "an intermediate with the bond whole, after the oxidant has split"], "is_a_saddle": true, "energy_kJ_per_mol": -310.9, "changing_bonds_ang": ["Ga–O 2.55"]}, {"between": ["the products' complex", "an intermediate with the bond whole, after the oxidant has split"], "is_a_saddle": true, "energy_kJ_per_mol": -303.7, "changing_bonds_ang": ["Ga–P 2.99"]}, {"between": ["the products' complex", "an intermediate with the bond whole, and no new group other than water on the metal, after the oxidant has split"], "is_a_saddle": true, "energy_kJ_per_mol": -303.6, "changing_bonds_ang": ["Ga–P 2.99"]}, {"between": ["the products' complex", "an intermediate with the bond whole, after the oxidant has split"], "is_a_saddle": true, "energy_kJ_per_mol": -302.9, "changing_bonds_ang": ["Ga–P 3.33"]}, {"between": ["the reactants' complex", "an intermediate with the bond whole, and no new group other than water on the metal, after the oxidant has split"], "is_a_saddle": true, "energy_kJ_per_mol": 71.3, "changing_bonds_ang": ["P–O 2.32", "O–O 1.73"]}, {"between": ["the reactants' complex", "an intermediate with the bond whole, and no new group other than water on the metal, after the oxidant has split"], "is_a_saddle": true, "energy_kJ_per_mol": 74.4, "changing_bonds_ang": ["P–O 2.31", "O–O 1.75"]}]}, "starts_in_the_search": 13093, "doubts": ["Some of these results are doubtful; see the notes after them."], "series": ["GaCl₂(H₂O) bound to an element of group V, in which what changes is the group that leaves", "GaCl₂(H₂O)–PH₂ with each etchant"], "structures_ang": {"the separate cluster": ["O 1.525 0.280 0.326", "Ga -0.293 0.586 -0.569", "P -1.892 -0.969 0.095", "Cl 0.382 0.533 -2.691", "Cl -0.582 2.704 0.054", "H 1.925 -0.589 0.137", "H 1.510 0.359 1.298", "H -1.016 -2.069 -0.121", "H -1.558 -0.834 1.471"], "the reactants' complex": ["O 0.915 1.340 -0.172", "Ga -0.135 1.768 1.426", "Cl 1.400 2.676 2.760", "Cl -0.551 -0.300 2.316", "P -1.981 3.033 0.792", "O 2.490 -1.244 1.448", "O 2.556 -0.742 0.102", "O -1.310 -1.594 -0.636", "O -0.684 0.636 -2.093", "O 1.208 -2.579 -1.208", "H 1.580 0.595 -0.075", "H -1.067 -0.165 -1.662", "H -2.539 3.024 2.100", "H -2.709 1.892 0.355", "H 1.597 -0.967 1.753", "H 2.092 -1.461 -0.436", "H -1.265 -1.296 0.293", "H -2.106 -2.145 -0.697", "H 0.316 1.101 -0.959", "H -1.419 1.263 -2.177", "H 1.339 -2.535 -2.168", "H 0.273 -2.300 -1.060"], "saddle 1": ["O -1.210 1.627 1.433", "Ga -0.122 0.513 2.443", "Cl -1.080 -1.525 2.617", "Cl 0.092 1.318 4.511", "P 1.930 0.255 1.313", "O -1.429 1.302 -1.144", "O -2.348 0.200 -1.271", "O -0.846 -2.007 -0.614", "O 0.829 1.002 -2.659", "O 1.634 -1.124 -1.281", "H -1.348 1.431 -0.143", "H -2.074 1.785 1.845", "H 2.803 -0.380 2.217", "H 2.510 1.533 1.206", "H -0.010 1.135 -2.152", "H -1.787 -0.596 -1.084", "H -0.912 -2.034 0.362", "H 0.765 -1.566 -1.095", "H 0.554 0.858 -3.577", "H 1.395 -0.363 -1.890", "H 1.852 -0.506 -0.115", "H -1.198 -2.857 -0.922"], "intermediate 1": ["O 1.464 -0.947 -0.588", "Ga -0.357 -0.228 -1.179", "Cl -1.249 -2.287 -1.089", "Cl 0.494 0.521 -3.117", "P -2.717 0.626 -1.968", "O 2.852 1.323 0.051", "O 1.956 1.989 0.961", "O -0.569 -0.559 2.608", "O 1.301 -2.292 1.679", "O -0.373 0.903 0.320", "H 1.436 -1.484 0.264", "H 2.073 -0.189 -0.405", "H -3.143 0.027 -3.170", "H -2.918 1.987 -2.280", "H 2.891 1.929 -0.713", "H 1.061 1.593 0.719", "H -1.455 -0.949 2.649", "H -3.842 0.384 -1.153", "H 0.623 -1.720 2.126", "H 2.103 -2.208 2.216", "H -0.568 -0.004 1.786", "H -1.063 1.584 0.285"], "saddle 2": ["O 1.266 -1.938 0.225", "Ga -0.108 -1.294 -0.900", "Cl -1.948 -2.591 -1.014", "Cl 0.977 -1.998 -2.866", "P -0.189 0.913 -2.050", "O -0.880 -0.173 0.625", "O -1.056 -0.977 1.821", "O 0.951 1.473 1.328", "O -3.323 0.916 0.029", "O 2.786 0.090 0.582", "H 2.269 -0.790 0.427", "H 0.891 -2.007 1.119", "H 1.082 1.360 -2.451", "H -0.885 0.856 -3.268", "H -2.435 0.546 0.254", "H -1.853 -1.498 1.609", "H -0.735 2.054 -1.436", "H 0.954 1.599 2.292", "H 0.157 0.856 1.101", "H -3.270 1.849 0.284", "H 1.905 0.837 1.011", "H 3.444 -0.082 1.276"], "intermediate 2": ["O 0.409 -1.253 1.234", "Ga -0.917 0.207 0.739", "Cl -2.461 -1.334 0.160", "Cl -0.968 0.988 2.854", "P -2.452 2.068 -0.055", "O 0.455 0.802 -0.467", "O 0.138 2.039 -1.142", "O 0.812 -0.964 -2.498", "O 2.797 -0.274 1.940", "O 0.894 -2.997 -0.703", "H 0.576 -1.939 0.520", "H 1.301 -0.896 1.503", "H -2.107 3.411 0.180", "H -2.809 2.099 -1.416", "H 0.653 -0.288 -1.788", "H 0.624 2.698 -0.615", "H 0.011 -0.951 -3.044", "H 0.840 -2.357 -1.460", "H -3.726 2.017 0.546", "H 2.821 -0.025 2.878", "H 2.959 0.556 1.463", "H 0.152 -3.607 -0.829"], "saddle 3": ["O 1.789 -1.059 -0.604", "Ga 0.117 -0.680 -1.521", "Cl 0.500 -1.131 -3.646", "Cl -1.415 -1.986 -0.630", "P -1.772 1.432 -2.122", "O 1.648 1.470 -0.270", "O 0.135 1.173 -1.096", "O -0.192 -0.879 2.977", "O 1.555 -2.388 1.586", "O -0.900 1.339 1.531", "H 1.718 -1.605 0.261", "H 2.031 -0.113 -0.341", "H -2.897 0.883 -2.789", "H -1.382 2.411 -3.053", "H 2.074 1.967 -0.989", "H -1.862 1.381 1.421", "H -1.011 -1.368 3.149", "H -2.419 2.210 -1.146", "H 0.919 -1.851 2.134", "H 2.381 -2.413 2.094", "H -0.470 -0.094 2.440", "H -0.547 1.301 0.615"], "the products' complex": ["O -1.033 -1.533 0.212", "Ga -1.784 0.219 0.166", "Cl -2.869 0.516 2.053", "Cl -3.059 0.328 -1.621", "P -0.443 3.069 -0.008", "O -0.361 1.415 0.025", "O 0.549 -1.820 2.219", "O 0.347 -2.052 -1.893", "O 1.323 0.464 -1.988", "O 1.730 0.540 1.643", "H -0.512 -1.783 -0.635", "H 2.232 0.521 -1.655", "H -1.321 3.322 1.088", "H -1.480 3.272 -0.968", "H 1.014 0.870 1.052", "H 1.163 -2.565 2.127", "H 0.759 -1.157 -2.029", "H -0.206 -2.207 -2.675", "H -0.414 -1.705 1.010", "H 0.764 0.835 -1.267", "H 1.095 -1.001 2.076", "H 2.504 0.451 1.067"]}, "notes_on_the_results": {"doubts": ["The structures' own method gives a barrier 33 kJ/mol lower, so ωB97M-V's own saddle may lie elsewhere."]}, "run_times": ["search by a learned potential (OrbMol-v2) plus a model of solvation, 5 runs (13 to 22 atoms): 121 to 3,049 s each on 16 vCPUs (AMD EPYC).", "convergence of saddles, with the descents to their ends, by B3LYP-D4 in C-PCM water, in PySCF, 18 runs (22 atoms): 228 to 1,204 s each on 8 vCPUs (AMD EPYC, Intel Xeon).", "relaxation of the lowest candidates by B3LYP-D4 in C-PCM water, in PySCF, 6 runs (22 atoms): 119 to 516 s each on 8 vCPUs (AMD EPYC, Intel Xeon).", "search by a learned potential (OrbMol-v2) plus a model of solvation, 2 runs (22 atoms): 232 to 330 s each on 32 vCPUs (AMD EPYC, Intel Xeon).", "vibrations by B3LYP-D4 in C-PCM water, in PySCF, 13 runs (22 atoms): 548 to 829 s each on 16 vCPUs (AMD EPYC, Intel Xeon).", "def2-TZVPD single points in PySCF, in four functionals in SMD water, and in ωB97M-V also in C-PCM and a vacuum, 21 runs (3 to 22 atoms): 18 to 991 s each on 4 vCPUs (AMD EPYC, Intel Xeon).", "search by a learned potential (OrbMol-v2) plus a model of solvation, 4 runs (3 to 10 atoms): 10 to 281 s each on 4 vCPUs (AMD EPYC).", "relaxation of the lowest candidates by B3LYP-D4 in C-PCM water, in PySCF, 5 runs (3 to 13 atoms): 17 to 288 s each on 4 vCPUs (AMD EPYC).", "vibrations by B3LYP-D4 in C-PCM water, in PySCF, 5 runs (3 to 13 atoms): 7 to 290 s each on 4 vCPUs (AMD EPYC, Intel Xeon)."]}